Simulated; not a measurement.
{"formula": "CeAuSb", "space_group": "P6_3/mmc", "property": "a calculation that gave no result", "of": {"calculation": "magnetocrystalline anisotropy", "settings": {"functional": "r2SCAN", "self-consistent": false}}, "method": {"name": "magnetocrystalline anisotropy, for the crystal as relaxed in r²SCAN+rVV10", "program": "dft"}, "notes": ["The remaining notes are on the crystal's structure and ground state.", "r²SCAN leaves the 4f electron of trivalent Ce at the Fermi level, which can make an insulator a metal. A partly filled 4f shell has several states in r²SCAN, and a calculation can end in one that is up to 0.1 eV per atom above the lowest.", "r²SCAN+rVV10 can give a metal moments that are too large, or that the real one lacks, and can choose the wrong order."], "caution": "The crystal's structure or ground state is in some doubt; see the notes after the results.", "structure": {"cell": {"a": 4.631, "c": 16.825}, "sites": [["Ce", "2a", 0, 0, 0], ["Ce", "2b", 0, 0, 0.25], ["Au", "4f", "1/3", "2/3", 0.1621], ["Sb", "4f", "1/3", "2/3", 0.6109]], "relaxed_in": "r²SCAN+rVV10", "starting_structure": "a measured one from the Crystallography Open Database"}, "ground_state": {"method": "r²SCAN+rVV10", "program": "dft", "energy_above_hull_meV_per_atom": 0, "magnetic_order": "antiferromagnetic", "kind_of_order_is_decided_in_this_method": false}, "notes_on_the_results": {"notes": ["The anisotropy is not settled, since the spins' response to spin–orbit coupling could not be solved.", "The remaining notes are on the crystal's structure and ground state.", "Learned potentials relaxed some other structures of this formula and put them higher, and DFT didn't calculate them, so one may still be lower.", "The magnetic order is undecided, since the lowest states are too close to rank with confidence.", "The ground state's bands, in r²SCAN+rVV10, touch or overlap only slightly, and that functional can close a real gap."]}, "run_times": {"this_calculation": ["r²SCAN single point with force-theorem magnetic anisotropy, stopped by an error (24 atoms, 64 k-points, spin-polarised): 19 min on 16 vCPUs (AMD EPYC)."]}}